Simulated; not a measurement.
{"formula": "Hf4Fe2In3Sn2", "space_group": "P2/m", "property": "Mössbauer parameters", "of": {"nucleus": "119Sn"}, "method": {"name": "r²SCAN", "program": "dft", "known_error": "In our tests its isomer shifts missed 27 measured ones by 0.12 mm/s on average, and its splittings were typically a quarter off, and too large for tin(II)."}, "notes": ["The parameters are for atoms at rest. Velocities are for the γ ray of 23.87 keV. The splitting has the sign of eQVzz, for the excited level's tabulated quadrupole moment Q of −132 mb (Stone, IAEA, INDC(NDS)-0833, 2021).", "The hyperfine field rests on the calculated magnetic order, leaves out its orbital and dipolar parts, and isn't given as a value. At Sb in Pd₂MnSb it was 15% too large (Phys. Rev. C 13, OSTI 7362589).", "The isomer shift is against CaSnO₃ or SnO₂, from the density at the nucleus by a straight line that is fitted to the measured shifts of 27 sites. How well it ranks similar crystals hasn't been tested.", "Spin–orbit coupling is left out, which can move the gradients at and beside Hf, In and Sn. In our tests it moved some heavy elements' by next to nothing, and Bi's in Bi₂Se₃ by over half.", "The gradients are those of the magnetic state, whose order, uneven filling of the orbitals or slight distortion can give a site a gradient or an asymmetry that the structure's symmetry forbids.", "The remaining notes are on the crystal's structure and ground state.", "r²SCAN puts the magnetic metals Cr, Fe and Co too low in energy beside many of their compounds, so one that has been made can seem unstable, most of all where that element is among its competing phases.", "r²SCAN can give a metal moments that are too large, or that the real one lacks, and can choose the wrong order."], "structure": {"cell": {"a": 7.393, "b": 3.294, "c": 9.116, "beta": 94.1}, "sites": [["Hf", "2m", 0.2965, 0, 0.5671], ["Hf", "2m", 0.3099, 0, 0.1616], ["Fe", "2n", 0.423, 0.5, 0.3705], ["In", "1b", 0, 0.5, 0], ["In", "2n", 0.3529, 0.5, 0.8654], ["Sn", "2n", 0.0413, 0.5, 0.3322]], "relaxed_in": "r²SCAN", "starting_structure": "a calculated one, made by putting other elements into a structure from the Materials Project or the Crystallography Open Database and relaxing it with the learned potential PET-OMat"}, "values": {"sites": {"Sn": {"isomer_shift_mm_per_s": 1.86, "quadrupole_splitting_mm_per_s": 1.21, "Vzz_1e21_V_per_m2": -14.5, "asymmetry": 0.17, "Vzz_axis": "at 19° to its shortest bond (to Fe)", "contact_hyperfine_field_T": null}}}, "ground_state": {"method": "r²SCAN", "program": "dft", "energy_above_hull_meV_per_atom": 55, "magnetic_order": "antiferromagnetic"}, "notes_on_the_results": {"notes": ["At Sn the calculation gives a contact hyperfine field of size 4.5 T.", "By Löwdin's projections, Sn's valence shell holds 1.34 s and 2.84 p electrons, of which the p orbital along the axis of Vzz holds 1.07 electrons, and the two across it 0.88 each on average. These counts move charge from anions to cations, so they compare only between sites with like neighbours, and to about 0.03 electron. In our tests an imbalance of under 0.2 electron followed the gradient poorly. In a few test crystals an s electron was worth about +3.6 mm/s of shift, and a p electron −0.4."]}, "run_times": {"this_property": ["r²SCAN single point with electric field gradients, 2 runs (22 atoms, spin-polarised): 2.7 min (216 k-points) and 4.2 min (420 k-points) on 16 vCPUs (Intel Xeon).", "r²SCAN single point (22 atoms, 216 k-points, spin-polarised): 4.7 min on 16 vCPUs (Intel Xeon).", "Together these used 3.1 vCPU-hours."]}}